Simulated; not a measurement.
{"formula": "K3Y3ThTe8", "space_group": "R-3m", "property": "electric field gradients and quadrupole couplings", "method": {"name": "r²SCAN+rVV10", "program": "dft", "known_error": "In our tests on 74 crystals, 83 quadrupole couplings of various elements lay typically 10% from the measured ones, and within 25% four times in five, though small ones can be far off."}, "notes": ["The gradients are for atoms at rest. Vzz is the tensor's principal value of largest size. A coupling is the size of eQVzz/h, for the isotope's tabulated quadrupole moment Q (Stone, IAEA, INDC(NDS)-0833, 2021). A site's number counts its element's sites in the structure's order.", "Spin–orbit coupling is left out, which can move the gradients at and beside Th and Te. In our tests it moved some heavy elements' by next to nothing, and Bi's in Bi₂Se₃ by over half.", "We haven't compared a gradient at Th with measurement, so the known error doesn't cover it.", "The remaining notes are on the crystal's structure and ground state.", "The gap in r²SCAN+rVV10 is typically 20 to 30% too narrow, by our tests.", "With spin–orbit coupling a gap in r²SCAN+rVV10 is usually too narrow, so it needn't be nearer the real one than the gap without."], "structure": {"cell": {"a": 8.898, "c": 24.503}, "sites": [["K", "9d", 0.5, 0, 0.5], ["Y", "9e", 0.5, 0, 0], ["Th", "3a", 0, 0, 0], ["Te", "6c", 0, 0, 0.2629], ["Te", "18h", 0.1636, 0.8364, 0.5953]], "relaxed_in": "r²SCAN+rVV10", "starting_structure": "a calculated one from the Alexandria database"}, "values": {"sites": {"K": {"Vzz_1e21_V_per_m2": -0.8, "asymmetry": 0.4, "Vzz_axis": "along c", "isotope": "39K", "quadrupole_coupling_size_MHz": 1.16, "highest_NQR_line_MHz": 0.595}, "Y": {"Vzz_1e21_V_per_m2": -0.22, "asymmetry": 0.07}, "Th": {"Vzz_1e21_V_per_m2": 3.3, "asymmetry": 0.0, "isotope": "229Th", "quadrupole_coupling_size_MHz": 248, "highest_NQR_line_MHz": 74.5}, "Te1": {"Vzz_1e21_V_per_m2": 0.107, "asymmetry": 0.0}, "Te2": {"Vzz_1e21_V_per_m2": -4.02, "asymmetry": 0.02}}}, "ground_state": {"method": "r²SCAN+rVV10", "program": "dft", "energy_above_hull_meV_per_atom": 14, "magnetic_order": "none"}, "run_times": {"this_property": ["r²SCAN+rVV10 single point with electric field gradients (15 atoms, 108 k-points): 17 s on 16 vCPUs (Intel Xeon)."]}}